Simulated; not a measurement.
{"formula": "CsMnCrF6", "space_group": "P312", "property": "magnetic ground state among collinear orders", "method": {"name": "r²SCAN+U (U = 1.7 eV on Mn and 1 eV on Cr)", "program": "dft", "known_error": "On oxides and halides with a U in our tests, it told rightly whether a magnet has a net moment or is an antiferromagnet in 158 of 184, missed measured ordered moments by 0.3 μB on average, and gave an order to 10 of 11 that really have none. Its competing phases and elements may have used any of our builds. Put on one zero, their energies agreed within 0.13 meV per atom in nine of ten, but about one magnetic run in fifty ended in another state."}, "notes": ["The moments are spins alone, and a site's is that within a sphere whose radius is about 0.4 of its atom's shortest bond.", "In our tests on five chlorides and bromides, the gap in r²SCAN with a U was up to 1.5 eV too narrow. We have tested no fluoride, whose gap may be several eV too narrow."], "caution": "Some of these results are doubtful; see the notes after them.", "values": {"magnetic_order": "ferromagnetic", "kind_of_order_is_decided_in_this_method": false, "net_moment_μB_per_formula_unit": 8.0, "magnetisation_T": 0.56, "site_moments_μB": {"Mn": 4.28, "Cr": 2.43, "F": 0.04}, "list_of_orders": [{"order": "parallel spins", "energy_meV_per_magnetic_atom": 0}, {"order": "spins opposed in none of the Cr–Mn pairs at 3.15 Å, none at 6.30 Å and all of the Mn–Mn pairs at 6.46 Å", "energy_meV_per_magnetic_atom": 0.0}, {"order": "spins opposed in 1/3 of the Cr–Mn pairs at 3.15 Å, all at 6.30 Å and all of the Mn–Mn pairs at 6.46 Å", "energy_meV_per_magnetic_atom": 3.6}, {"order": "spins opposed in all of the Cr–Mn pairs at 3.15 Å, all at 6.30 Å and all of the Mn–Mn pairs at 6.46 Å", "energy_meV_per_magnetic_atom": 10.5}, {"order": "Cr opposed to Mn (spins opposed in all of the Cr–Mn pairs at 3.15 Å, all at 6.30 Å and none of the Mn–Mn pairs at 6.46 Å)", "energy_meV_per_magnetic_atom": 10.5}]}, "structure": {"cell": {"a": 5.457, "c": 6.464}, "sites": [["Cs", "1a", 0, 0, 0], ["Mn", "1d", "1/3", "2/3", 0.5], ["Cr", "1f", "2/3", "1/3", 0.5], ["F", "6l", 0.3927, 0.0281, 0.3324]], "relaxed_in": "r²SCAN+U (U = 1.7 eV on Mn and 1 eV on Cr)", "starting_structure": "a calculated one from the Alexandria database"}, "ground_state": {"method": "r²SCAN+U", "program": "dft", "energy_above_hull_meV_per_atom": 38}, "notes_on_the_results": {"notes": ["By their coarse meshes of k-points, the list's energies can be several meV off.", "The crystal lies 38 meV per atom above another structure of this formula, one from the Materials Project in space group Imma.", "The magnetic order is undecided, since the lowest states are too close to rank with confidence. One of them has opposed spins and no net moment, and the values are for another.", "This is the lowest state found from nine collinear starts. The list's distances and energies, per Mn or Cr atom, are from rougher runs with fewer k-points, on the structure relaxed from parallel spins. With the full k-points, and relaxed only where that promised a gain, the best other state lies within 0.1 meV per Mn or Cr atom of it. The list leaves out further states, from +3.6 up."]}}